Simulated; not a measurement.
{"formula": "Tl5BrCl4", "space_group": "R-3m", "property": "electric field gradients and quadrupole couplings", "method": {"name": "r²SCAN+rVV10", "program": "dft", "known_error": "In our tests on 74 crystals, 83 quadrupole couplings of various elements lay typically 10% from the measured ones, and within 25% four times in five, though small ones can be far off."}, "notes": ["The gradients are for atoms at rest. Vzz is the tensor's principal value of largest size. A coupling is the size of eQVzz/h, for the isotope's tabulated quadrupole moment Q (Stone, IAEA, INDC(NDS)-0833, 2021). A site's number counts its element's sites in the structure's order.", "Spin–orbit coupling is left out, which can move the gradients at and beside Tl. In our tests it moved some heavy elements' by next to nothing, and Bi's in Bi₂Se₃ by over half.", "We haven't compared a gradient at Tl1, Tl2 and Tl3 with measurement, so the known error doesn't cover it.", "The remaining notes are on the crystal's structure and ground state.", "Without spin–orbit coupling, the gap in r²SCAN+rVV10 of a halide of Tl or Pb is typically about 10% too narrow.", "With spin–orbit coupling a gap in r²SCAN+rVV10 is usually too narrow, so it needn't be nearer the real one than the gap without."], "values": {"sites": {"Tl1": {"Vzz_1e21_V_per_m2": 0.76, "asymmetry": 0.0}, "Tl2": {"Vzz_1e21_V_per_m2": -0.73, "asymmetry": 0.0}, "Tl3": {"Vzz_1e21_V_per_m2": 0.75, "asymmetry": 0.0}, "Br": {"Vzz_1e21_V_per_m2": 1.6, "asymmetry": 0.0, "isotope": "79Br", "quadrupole_coupling_size_MHz": 11.9, "highest_NQR_line_MHz": 5.96}, "Cl1": {"Vzz_1e21_V_per_m2": -0.199, "asymmetry": 0.0, "Vzz_axis": "along c", "isotope": "35Cl", "quadrupole_coupling_size_MHz": 0.393, "highest_NQR_line_MHz": 0.196}, "Cl2": {"Vzz_1e21_V_per_m2": -0.22, "asymmetry": 0.0, "Vzz_axis": "along c", "isotope": "35Cl", "quadrupole_coupling_size_MHz": 0.438, "highest_NQR_line_MHz": 0.219}}}, "structure": {"cell": {"a": 4.539, "c": 55.286}, "sites": [["Tl", "3a", 0, 0, 0], ["Tl", "6c", 0, 0, 0.2027], ["Tl", "6c", 0, 0, 0.3987], ["Br", "3b", 0, 0, 0.5], ["Cl", "6c", 0, 0, 0.098], ["Cl", "6c", 0, 0, 0.3007]], "relaxed_in": "r²SCAN+rVV10", "starting_structure": "a calculated one from the Alexandria database"}, "ground_state": {"method": "r²SCAN+rVV10", "program": "dft", "energy_above_hull_meV_per_atom": 38, "magnetic_order": "none"}, "notes_on_the_results": {"notes": ["By Löwdin's projections, Cl1's p orbital along the axis of Vzz holds 1.82 electrons, and the two across it 1.81 each on average; Cl2's p orbital along the axis of Vzz holds 1.82 electrons, and the two across it 1.81 each on average. These counts move charge from anions to cations, so they compare only between sites with like neighbours, and to about 0.03 electron. In our tests an imbalance of under 0.2 electron followed the gradient poorly.", "The remaining notes are on the crystal's structure and ground state.", "Another structure of this formula, one from the Materials Project in space group Cmmm, lies 34 meV per atom below the crystal."]}, "run_times": {"this_property": ["r²SCAN+rVV10 single point with electric field gradients (10 atoms, 128 k-points): 23 s on 4 vCPUs (Intel Xeon).", "r²SCAN+rVV10 single point (10 atoms, 128 k-points): 25 s on 4 vCPUs (Intel Xeon).", "Together these used 3.2 vCPU-minutes."]}}